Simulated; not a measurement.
{"series": "Core levels after adsorption of ethyl compounds, EtX, on bare monoclinic HfO₂(001)", "what_changes": "the head group X", "about": "These values are gathered from the members' own records, and the series may have further members that aren't given here. A pair of members is compared in the methods that have both. The methods disagree on it if two put it in opposite orders, each by more than any stated margin, and it's otherwise too close to tell if one is within that margin. Signs are counted likewise. A percentage is null where the mean size is within the margin. Agreement between methods doesn't show that they're right.", "quantities": [{"quantity": "shift of the named atom's line from the free molecule's, in eV", "methods_and_checks": ["Plane-wave PAW DFT in VASP 6.6.1, as the difference of total energies with and without a core hole, corrected on a surface for the hole's periodic images. Each functional takes the same structure, which r²SCAN+rVV10 in our DFT code relaxed, mostly from a learned potential's proposal. Each element's binding energies are tied to one measured line, so the functionals' agreement on their size shows little, and it's their changes between members that test them. The runs have a frozen core, and on our test molecules r²SCAN's 2p shifts of Al, Si, P and S were on average 6 to 7% larger than all-electron PySCF's, by up to 0.6 eV, and some metals' were off by as large a share or more. A small shift whose initial- and final-state parts nearly cancel can be off by a larger one. A member with unlike atoms of an element gives the sort that its note names. Unless the quantity names an element, that atom can be of another element from one member to the next, as the one that binds comes first. Outside metals each face has its own zero, its vacuum level, so a change of binding energy between faces includes that of their potentials, and spectra wouldn't show it as it stands. Members can differ in their site and coverage, and their own records have the known errors."], "members": [{"member": "EtOH", "note": "1s of O in EtOH, bonded to H and C, and to 2 Hf of the surface; counted from free EtOH's O bonded to H and C; its sort is unchecked against measurements", "r²SCAN": 0.59, "HSE06": 0.62, "PBEsol": 0.53}, {"member": "EtSH", "note": "2p3/2 of S in EtSH, bonded to H and C, and to Hf of the surface; counted from free EtSH's S bonded to H and C; its sort is unchecked against measurements", "r²SCAN": -0.06, "HSE06": 0.0, "PBEsol": -0.13}], "agreement": {"margin": 0.1, "all methods": {"on_each_member's_sign": {"agree": 1, "disagree": 0, "too_close_to_tell": 1}, "on_each_pair's_order": {"agree": 1, "disagree": 0}}, "HSE06 against r²SCAN": {"on_each_member's_sign": {"agree": 1, "disagree": 0, "too_close_to_tell": 1}, "on_each_pair's_order": {"agree": 1, "disagree": 0}, "mean_difference": 0.045, "mean_absolute_difference_as_percent_of_the_mean_size": 13.8, "mean_absolute_difference_in_changes_between_members_as_percent_of_their_mean_size": 4.6}, "PBEsol against r²SCAN": {"on_each_member's_sign": {"agree": 1, "disagree": 0, "too_close_to_tell": 1}, "on_each_pair's_order": {"agree": 1, "disagree": 0}, "mean_difference": -0.065, "mean_absolute_difference_as_percent_of_the_mean_size": 20.0, "mean_absolute_difference_in_changes_between_members_as_percent_of_their_mean_size": 1.5}}}, {"quantity": "C 1s binding energy from the clean face's vacuum level, in eV", "methods_and_checks": ["Plane-wave PAW DFT in VASP 6.6.1, as the difference of total energies with and without a core hole, corrected on a surface for the hole's periodic images. Each functional takes the same structure, which r²SCAN+rVV10 in our DFT code relaxed, mostly from a learned potential's proposal. Each element's binding energies are tied to one measured line, so the functionals' agreement on their size shows little, and it's their changes between members that test them. The runs have a frozen core, and on our test molecules r²SCAN's 2p shifts of Al, Si, P and S were on average 6 to 7% larger than all-electron PySCF's, by up to 0.6 eV, and some metals' were off by as large a share or more. A small shift whose initial- and final-state parts nearly cancel can be off by a larger one. A member with unlike atoms of an element gives the sort that its note names. Unless the quantity names an element, that atom can be of another element from one member to the next, as the one that binds comes first. Outside metals each face has its own zero, its vacuum level, so a change of binding energy between faces includes that of their potentials, and spectra wouldn't show it as it stands. Members can differ in their site and coverage, and their own records have the known errors."], "members": [{"member": "EtOH", "note": "1s of C in EtOH, bonded to 2 H, O and C; its sort is unchecked against measurements", "r²SCAN": 292.59, "HSE06": 292.68, "PBEsol": 292.51}, {"member": "EtSH", "note": "1s of C in EtSH, bonded to 2 H, C and S; its sort is unchecked against measurements", "r²SCAN": 291.0, "HSE06": 291.07, "PBEsol": 290.97}], "agreement": {"margin": 0.1, "all methods": {"on_each_member's_sign": {"agree": 2, "disagree": 0}, "on_each_pair's_order": {"agree": 1, "disagree": 0}}, "HSE06 against r²SCAN": {"on_each_member's_sign": {"agree": 2, "disagree": 0}, "on_each_pair's_order": {"agree": 1, "disagree": 0}, "mean_difference": 0.08, "mean_absolute_difference_as_percent_of_the_mean_size": 0.0, "mean_absolute_difference_in_changes_between_members_as_percent_of_their_mean_size": 1.3}, "PBEsol against r²SCAN": {"on_each_member's_sign": {"agree": 2, "disagree": 0}, "on_each_pair's_order": {"agree": 1, "disagree": 0}, "mean_difference": -0.055, "mean_absolute_difference_as_percent_of_the_mean_size": 0.0, "mean_absolute_difference_in_changes_between_members_as_percent_of_their_mean_size": 3.1}}}, {"quantity": "shift from the substrate's own line, of a surface atom that the species has changed, in eV", "methods_and_checks": ["Plane-wave PAW DFT in VASP 6.6.1, as the difference of total energies with and without a core hole, corrected on a surface for the hole's periodic images. Each functional takes the same structure, which r²SCAN+rVV10 in our DFT code relaxed, mostly from a learned potential's proposal. Each element's binding energies are tied to one measured line, so the functionals' agreement on their size shows little, and it's their changes between members that test them. The runs have a frozen core, and on our test molecules r²SCAN's 2p shifts of Al, Si, P and S were on average 6 to 7% larger than all-electron PySCF's, by up to 0.6 eV, and some metals' were off by as large a share or more. A small shift whose initial- and final-state parts nearly cancel can be off by a larger one. A member with unlike atoms of an element gives the sort that its note names. Unless the quantity names an element, that atom can be of another element from one member to the next, as the one that binds comes first. Outside metals each face has its own zero, its vacuum level, so a change of binding energy between faces includes that of their potentials, and spectra wouldn't show it as it stands. Members can differ in their site and coverage, and their own records have the known errors."], "members": [{"member": "EtOH", "note": "4f7/2 of surface Hf bonded to 5 O, and to O of the species; its sort is unchecked against measurements", "r²SCAN": 0.11, "HSE06": 0.13, "PBEsol": 0.11}, {"member": "EtSH", "note": "4f7/2 of surface Hf bonded to 5 O, and to S of the species; its sort is unchecked against measurements", "r²SCAN": -0.07, "HSE06": -0.06, "PBEsol": -0.06}], "agreement": {"margin": 0.1, "all methods": {"on_each_member's_sign": {"agree": 1, "disagree": 0, "too_close_to_tell": 1}, "on_each_pair's_order": {"agree": 1, "disagree": 0}}, "HSE06 against r²SCAN": {"on_each_member's_sign": {"agree": 1, "disagree": 0, "too_close_to_tell": 1}, "on_each_pair's_order": {"agree": 1, "disagree": 0}, "mean_difference": 0.015, "mean_absolute_difference_as_percent_of_the_mean_size": null, "mean_absolute_difference_in_changes_between_members_as_percent_of_their_mean_size": 5.6}, "PBEsol against r²SCAN": {"on_each_member's_sign": {"agree": 1, "disagree": 0, "too_close_to_tell": 1}, "on_each_pair's_order": {"agree": 1, "disagree": 0}, "mean_difference": 0.005, "mean_absolute_difference_as_percent_of_the_mean_size": null, "mean_absolute_difference_in_changes_between_members_as_percent_of_their_mean_size": 5.6}}}]}